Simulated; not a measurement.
{"formula": "Tl2PdSe2", "space_group": "Pbam", "property": "Bader charges", "method": {"name": "r²SCAN+rVV10, with Bader's analysis of the density", "program": "our DFT code", "known_error": "In our tests on over 100 crystals, our DFT code's and VASP's mean charges of an element differed by 0.01 e in the median, and by about 0.3 e at most, in perchlorates, where our DFT code's match a calculation with all the electrons."}, "notes": ["A Bader charge is not an oxidation state: in a salt it's usually smaller, and in an alloy it also counts how the atoms share the space.", "Our own script averages the atoms' charges, and gives any maximum of the density on a bond between two like atoms of a non-metal or metalloid to those atoms.", "Electrons between the atoms, as in an electride, count as an atom's unless the density has a maximum there.", "The values leave out spin–orbit coupling."], "caution": "The crystal's structure or ground state is in some doubt; see the notes after the results.", "values": {"mean_charges_e": {"Tl": 0.53, "Pd": 0.1, "Se": -0.58}, "mean_basin_volumes_Å3": {"Tl": 27.5, "Pd": 17.6, "Se": 27.1}}, "structure": {"cell": {"a": 6.035, "b": 11.373, "c": 3.695}, "sites": [["Tl", "4g", 0.1131, 0.347, 0], ["Pd", "2a", 0, 0, 0], ["Se", "4h", 0.1795, 0.1124, 0.5]], "relaxed_in": "r²SCAN+rVV10", "starting_structure": "a calculated one from the Materials Project"}, "ground_state": {"method": "r²SCAN+rVV10", "program": "our DFT code", "energy_above_hull_meV_per_atom": 0, "magnetic_order": "none"}, "notes_on_the_results": {"notes": ["The remaining notes are on the crystal's structure and ground state.", "The ground state's bands, in r²SCAN+rVV10, touch or overlap only slightly, and that functional can close a real gap.", "Spin–orbit coupling takes the ground state's density of states at the Fermi level from 0.08 to 0.12 per eV per atom."]}, "run_times": {"this_property": ["Our DFT code, r²SCAN+rVV10 single point with Bader charges (10 atoms, 360 k-points): 23 s on 16 vCPUs (Intel Xeon)."]}}